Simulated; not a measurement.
{"material": "amorphous P₀.₇Sc₀.₃O₂.₂ on InGaP₂", "family": "amorphous insulators on silicon, germanium and other cubic channels", "design": {"channel": "InGaP2", "host": "P", "guest": "Sc", "share": 0.3, "nitrogen": 0}, "what": "one cell of amorphous P₀.₇Sc₀.₃O₂.₂", "formula": "Sc10O75P24", "method": "Quenched from the melt with the learned potential PET-MAD, which also gave the vibrations, and relaxed with its cell in r²SCAN (our DFT code). The gap with vibrations is from one snapshot, so its difference from the gap at rest is noisy. A gap is at Γ. It passes over one filled level for every 20 anions, and up to as many empty ones that are spread over fewer than ten atoms. The optical permittivity is from r²SCAN in VASP.", "check_against_measurements": {"summary": "This method failed its check, against internal photoemission from one group on 12 channels and photoemission from seven groups on silicon. Between channels, a change in the insulator's conduction edge over the channel's valence edge was 0.68 eV off (root mean square), where 0.5 was allowed and predicting no change gives 0.70. A change of insulator was 0.69 eV off for electrons, against 0.64, and 0.87 for holes, against 0.92. Without silica, both were about twice as far off as predicting no change. Against internal photoemission, the conduction edges of insulators other than silica lay 0.5 eV too low on silicon, on average, and 0.5 eV too high on germanium. Barriers for holes were 0.7 eV too high on average, and Al₂O₃'s and HfO₂'s on silicon 0.9 to 2.3 eV too high. Nine of the alloy channels weren't compared, SiGe among them. The channel's gap, which the barrier for electrons subtracts, is unchecked, as are the density, the permittivity and the bonds.", "properties": {}}, "caveats": ["By our own rule, a cell is partly crystallised if its cations' strongest Bragg peak is over half a perfect crystal's. Glassy ones have 0.15 to 0.4 of it, and some lie between.", "The hybrid's gaps of these glasses can miss those of real films by about 2 eV either way. Silica's is 9.9 eV against a measured 8.9 (Afanas'ev and Stesmans, 2000)."], "quench_ps": 14.1, "partly_crystallised": false, "density_g_cm3": 2.392, "optical_permittivity_zz": 2.441, "gap_ev": {"r2scan": 5.231, "hse06": 6.713, "dielectric_dependent_pbe0": 9.33, "dielectric_dependent_pbe0_with_vibrations": 9.108}, "cations": {"P": {"anions_around": 4.0, "median_bond_angstrom": 1.523}, "Sc": {"anions_around": 5.8, "median_bond_angstrom": 2.08}}, "largest_force_left_ev_angstrom": 0.045, "structure_from_learned_potential": {"lattice_angstrom": [[11.961, 0.0, 0.0], [0.0, 11.961, 0.0], [0.0, 0.0, 11.961]], "sites_fractional": [["Sc", 0.2574, 0.5384, 0.8121], ["P", 0.6196, 0.6075, 0.4486], ["Sc", 0.5546, 0.7048, 0.2067], ["O", 0.1604, 0.4253, 0.3385], ["P", 0.0784, 0.5943, 0.0074], ["O", 0.674, 0.5436, 0.1776], ["P", 0.6924, 0.0423, 0.6312], ["O", 0.2434, 0.1728, 0.3129], ["O", 0.9476, 0.297, 0.2171], ["O", 0.273, 0.3514, 0.4979], ["O", 0.9913, 0.8708, 0.7876], ["Sc", 0.788, 0.559, 0.0409], ["O", 0.5106, 0.6776, 0.8461], ["O", 0.411, 0.4474, 0.8091], ["O", 0.6461, 0.6181, 0.7124], ["O", 0.5726, 0.3229, 0.7702], ["O", 0.6236, 0.6951, 0.3582], ["O", 0.6994, 0.2755, 0.4967], ["P", 0.8363, 0.3032, 0.1584], ["Sc", 0.1608, 0.0465, 0.5807], ["P", 0.4418, 0.3337, 0.7746], ["P", 0.634, 0.0831, 0.932], ["O", 0.6405, 0.2159, 0.9387], ["O", 0.7952, 0.7154, 0.1245], ["O", 0.4605, 0.8945, 0.4418], ["O", 0.5376, 0.3939, 0.2283], ["O", 0.6571, 0.489, 0.3809], ["P", 0.2298, 0.4125, 0.065], ["P", 0.259, 0.3213, 0.6239], ["O", 0.5153, 0.678, 0.0487], ["O", 0.7063, 0.156, 0.6843], ["O", 0.3655, 0.0682, 0.7276], ["O", 0.3946, 0.8227, 0.9603], ["O", 0.8521, 0.847, 0.9719], ["O", 0.3542, 0.4353, 0.1243], ["O", 0.1097, 0.7184, 0.0363], ["O", 0.5286, 0.0659, 0.8528], ["O", 0.103, 0.968, 0.9424], ["P", 0.7299, 0.1723, 0.432], ["O", 0.787, 0.191, 0.1305], ["P", 0.6613, 0.3319, 0.8798], ["Sc", 0.7713, 0.3131, 0.6497], ["O", 0.3961, 0.8333, 0.7102], ["O", 0.8611, 0.1677, 0.4132], ["O", 0.746, 0.3575, 0.2551], ["O", 0.2729, 0.5644, 0.461], ["Sc", 0.2554, 0.915, 0.9921], ["P", 0.9615, 0.1884, 0.5021], ["O", 0.7856, 0.9207, 0.1606], ["O", 0.7068, 0.061, 0.4979], ["O", 0.5635, 0.9785, 0.2763], ["O", 0.2296, 0.881, 0.608], ["P", 0.0936, 0.7858, 0.1574], ["O", 0.4408, 0.8177, 0.2441], ["O", 0.7892, 0.4833, 0.6427], ["O", 0.9164, 0.2658, 0.5923], ["O", 0.1995, 0.2133, 0.6323], ["O", 0.9727, 0.8404, 0.1423], ["O", 0.2075, 0.8576, 0.8154], ["O", 0.6298, 0.4229, 0.9559], ["O", 0.1095, 0.5734, 0.8882], ["O", 0.4442, 0.5821, 0.2453], ["P", 0.7635, 0.6064, 0.6452], ["O", 0.1155, 0.0342, 0.7424], ["O", 0.4033, 0.2357, 0.8554], ["P", 0.6574, 0.449, 0.2587], ["P", 0.4012, 0.1, 0.8422], ["P", 0.2688, 0.0651, 0.3758], ["O", 0.6677, 0.8076, 0.8089], ["O", 0.7287, 0.6365, 0.5193], ["O", 0.5991, 0.0507, 0.0482], ["O", 0.0999, 0.7103, 0.2522], ["O", 0.218, 0.4177, 0.6918], ["O", 0.9584, 0.5728, 0.0347], ["P", 0.0927, 0.938, 0.8193], ["Sc", 0.8212, 0.8807, 0.8073], ["P", 0.2721, 0.806, 0.7041], ["O", 0.5752, 0.9954, 0.6389], ["O", 0.1578, 0.5223, 0.0905], ["O", 0.6751, 0.1605, 0.3214], ["O", 0.3364, 0.0589, 0.941], ["O", 0.7124, 0.6299, 0.9102], ["O", 0.1807, 0.3161, 0.1261], ["O", 0.7712, 0.3327, 0.8209], ["O", 0.5214, 0.5789, 0.5139], ["O", 0.3655, 0.41, 0.3352], ["O", 0.1639, 0.0019, 0.4062], ["P", 0.4344, 0.7024, 0.9543], ["P", 0.4593, 0.9202, 0.3178], ["P", 0.6395, 0.6872, 0.8248], ["Sc", 0.4211, 0.9573, 0.5934], ["O", 0.9971, 0.0771, 0.5481], ["O", 0.3532, 0.9998, 0.2944], ["O", 0.8295, 0.392, 0.0693], ["O", 0.1805, 0.8772, 0.1379], ["O", 0.0505, 0.2435, 0.4326], ["O", 0.7334, 0.0285, 0.8832], ["P", 0.4213, 0.4615, 0.2326], ["P", 0.2579, 0.4547, 0.4131], ["O", 0.782, 0.9603, 0.6644], ["O", 0.2484, 0.4034, 0.9436], ["P", 0.8474, 0.8292, 0.0964], ["O", 0.2475, 0.6827, 0.7104], ["Sc", 0.6894, 0.0531, 0.1899], ["Sc", 0.109, 0.2779, 0.2802], ["O", 0.3373, 0.6236, 0.9401], ["O", 0.8419, 0.6899, 0.6908], ["O", 0.3931, 0.3015, 0.6576], ["O", 0.3294, 0.0784, 0.4914]]}, "structure_after_r2scan": {"lattice_angstrom": [[11.565, 0.151, -0.25], [0.151, 11.825, -0.263], [-0.25, -0.263, 12.161]], "sites_fractional": [["Sc", 0.2487, 0.5368, 0.8141], ["P", 0.6321, 0.6256, 0.4435], ["Sc", 0.5892, 0.7051, 0.1977], ["O", 0.1609, 0.4325, 0.3353], ["P", 0.0623, 0.5821, 0.0018], ["O", 0.6833, 0.5358, 0.1833], ["P", 0.7043, 0.0445, 0.6278], ["O", 0.2524, 0.1639, 0.3172], ["O", 0.9592, 0.2847, 0.211], ["O", 0.2771, 0.3559, 0.4931], ["O", 0.9901, 0.8751, 0.7869], ["Sc", 0.7661, 0.5402, 0.0303], ["O", 0.4925, 0.6744, 0.8487], ["O", 0.4103, 0.4472, 0.8108], ["O", 0.6285, 0.6331, 0.7053], ["O", 0.5777, 0.3167, 0.7728], ["O", 0.6563, 0.7051, 0.3546], ["O", 0.6896, 0.2781, 0.5122], ["P", 0.8382, 0.2939, 0.1629], ["Sc", 0.1581, 0.0424, 0.5771], ["P", 0.4422, 0.3313, 0.7734], ["P", 0.6393, 0.0801, 0.9324], ["O", 0.652, 0.2146, 0.9393], ["O", 0.7614, 0.7161, 0.1168], ["O", 0.4736, 0.8829, 0.4396], ["O", 0.5436, 0.392, 0.2368], ["O", 0.6698, 0.497, 0.3859], ["P", 0.2314, 0.4068, 0.0668], ["P", 0.2583, 0.3234, 0.6138], ["O", 0.5183, 0.6647, 0.0484], ["O", 0.7375, 0.1544, 0.6881], ["O", 0.3588, 0.062, 0.7229], ["O", 0.3897, 0.8207, 0.9753], ["O", 0.8531, 0.8283, 0.9731], ["O", 0.3524, 0.447, 0.1346], ["O", 0.0961, 0.7076, 0.0311], ["O", 0.5338, 0.0646, 0.8456], ["O", 0.1014, 0.9912, 0.9333], ["P", 0.7238, 0.1789, 0.4377], ["O", 0.7826, 0.1814, 0.1413], ["P", 0.6692, 0.3285, 0.8822], ["Sc", 0.7812, 0.3178, 0.658], ["O", 0.4007, 0.8299, 0.7066], ["O", 0.8553, 0.1877, 0.4085], ["O", 0.7603, 0.3551, 0.2649], ["O", 0.2634, 0.5727, 0.4763], ["Sc", 0.2522, 0.9272, 0.9929], ["P", 0.9646, 0.2044, 0.494], ["O", 0.7777, 0.9222, 0.1526], ["O", 0.7244, 0.0632, 0.4984], ["O", 0.5638, 0.9778, 0.2813], ["O", 0.2203, 0.8726, 0.6082], ["P", 0.0938, 0.7788, 0.1504], ["O", 0.4562, 0.807, 0.2382], ["O", 0.7853, 0.4921, 0.6591], ["O", 0.9262, 0.2893, 0.584], ["O", 0.1982, 0.2148, 0.6154], ["O", 0.9582, 0.8107, 0.1568], ["O", 0.2122, 0.8705, 0.814], ["O", 0.6317, 0.4234, 0.9571], ["O", 0.093, 0.5561, 0.885], ["O", 0.4659, 0.5901, 0.2501], ["P", 0.7555, 0.6158, 0.6563], ["O", 0.1052, 0.0411, 0.7337], ["O", 0.402, 0.2356, 0.8482], ["P", 0.6664, 0.448, 0.2668], ["P", 0.4004, 0.0981, 0.8358], ["P", 0.2674, 0.054, 0.3769], ["O", 0.6481, 0.8136, 0.8248], ["O", 0.738, 0.6449, 0.5305], ["O", 0.597, 0.054, 0.0433], ["O", 0.1321, 0.7106, 0.2419], ["O", 0.2132, 0.4199, 0.6843], ["O", 0.938, 0.5664, 0.0253], ["P", 0.0906, 0.9503, 0.8133], ["Sc", 0.8169, 0.8658, 0.8074], ["P", 0.2721, 0.8055, 0.7048], ["O", 0.5757, 0.0215, 0.6283], ["O", 0.141, 0.5097, 0.0867], ["O", 0.6583, 0.1674, 0.3304], ["O", 0.3401, 0.0626, 0.9342], ["O", 0.7041, 0.6233, 0.8992], ["O", 0.1937, 0.3084, 0.1275], ["O", 0.7827, 0.3353, 0.83], ["O", 0.522, 0.6142, 0.4938], ["O", 0.3729, 0.4302, 0.3435], ["O", 0.155, 0.0009, 0.401], ["P", 0.427, 0.6969, 0.9624], ["P", 0.4657, 0.9081, 0.3183], ["P", 0.623, 0.6905, 0.8258], ["Sc", 0.4288, 0.9476, 0.5897], ["O", 0.9935, 0.0902, 0.539], ["O", 0.3468, 0.9782, 0.2975], ["O", 0.8234, 0.3771, 0.0735], ["O", 0.1617, 0.8816, 0.122], ["O", 0.0552, 0.2502, 0.4249], ["O", 0.7426, 0.0214, 0.8885], ["P", 0.4275, 0.4727, 0.2408], ["P", 0.2577, 0.4648, 0.4167], ["O", 0.7773, 0.9443, 0.6623], ["O", 0.2543, 0.3962, 0.9487], ["P", 0.8349, 0.8203, 0.0937], ["O", 0.2458, 0.6831, 0.72], ["Sc", 0.6796, 0.0559, 0.1942], ["Sc", 0.1212, 0.2763, 0.2783], ["O", 0.3237, 0.6224, 0.9479], ["O", 0.8318, 0.7012, 0.7137], ["O", 0.3958, 0.2998, 0.6542], ["O", 0.3311, 0.0636, 0.4928]]}, "run_times": ["r²SCAN and HSE06 on the channel's crystal in our DFT code (8 atoms): 85 s on 16 vCPUs (Intel Xeon).", "melt, quench and vibrations of the glass with PET-MAD, 6 runs (109 atoms): 4,209 to 4,578 s each on 4 vCPUs (AMD EPYC).", "r²SCAN relaxation of the glass in our DFT code, 5 runs (109 atoms): 296 to 672 s each on 16 vCPUs (AMD EPYC, Intel Xeon).", "levels of the glass in our DFT code, once with HSE06 and twice with dielectric-dependent PBE0, 5 runs (109 atoms): 243 to 1,082 s each on 16 vCPUs (AMD EPYC, Intel Xeon).", "r²SCAN relaxation of the glass in our DFT code, with no result: 1,463 s on 16 vCPUs (AMD EPYC).", "melt and quench of the insulator on the channel with PET-MAD, 10 runs (241 atoms): 596 to 1,929 s each on 16 vCPUs (AMD EPYC, Intel Xeon).", "r²SCAN relaxation of the stack in our DFT code, 10 runs (241 atoms): 259 to 585 s each on 16 vCPUs (AMD EPYC, Intel Xeon)."]}